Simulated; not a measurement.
{"formula": "RbCuTeSe3", "space_group": "P2_1/m", "property": "relaxed structure and formation energy", "method": {"name": "r²SCAN+rVV10", "program": "dft"}, "notes": ["A learned potential took the relaxation's first steps, and DFT finished it. No distortion of lower symmetry was looked for, except any that an order of spins or orbitals brings, so the crystal may be unstable against one.", "The values with spin–orbit coupling rest on a further run, with no atom moved. All the others leave it out.", "The hull is built from a list of measured and predicted phases of these elements, in the same method. Most of those were relaxed by a learned potential and then loosely by DFT, which in a few left the potential's cell as it was.", "In our tests the cohesive energies of 22 transition metals missed by 0.4 eV per atom on average, and a compound carries its elements' errors in proportion.", "A label such as Se1 counts that element's sites, in the structure's order.", "The formation energy is relative to bcc Rb, fcc Cu, trigonal Te and trigonal Se.", "Our list of phases has no other structure of this formula, so none was compared.", "r²SCAN+rVV10 puts Cu's and Ag's filled d levels too high, so such a compound's gap is typically 0.6 to 1.1 eV too narrow, and can close."], "caution": "Some of these results are doubtful; see the notes after them.", "values": {"formation_energy_eV_per_atom": -0.454, "energy_above_hull_meV_per_atom": 46, "cohesive_energy_eV_per_atom": 3.05, "band_gap_eV": 0.0, "states_at_fermi_level_per_eV_per_atom": 0.14, "unenhanced_sommerfeld_coefficient_mJ_per_K2_per_mol_of_atoms": 0.33, "density_g_per_cm3": 5.08, "volume_Å3_per_atom": 27.99, "magnetic_order": "none", "formation_energy_with_spin_orbit_eV_per_atom": -0.449, "band_gap_with_spin_orbit_eV": 0.0, "states_at_fermi_level_with_spin_orbit_per_eV_per_atom": 0.14, "dimensions_of_bonding": 3, "is_polar": false, "nearest_neighbours_Å": {"Cu–Se": 2.43, "Te–Se": 2.69, "Rb–Se": 3.39}, "neighbours": {"Rb": "7 Se at 3.39 to 3.52 Å", "Cu": "4 Se (1 at 2.43, 2 at 2.49 and 1 at 2.52 Å) and 2 Cu at 2.56 Å [CuSe₄ tetrahedron, angles 102 to 117°]", "Te": "6 Se at 2.69 to 2.99 Å [TeSe₆ octahedron, uneven bonds]", "Se1": "1 Cu at 2.52 Å, 2 Te at 2.82 Å and 3 Rb (2 at 3.51 and 1 at 3.52 Å)", "Se2": "3 Te (2 at 2.80 and 1 at 2.99 Å) and 2 Rb at 3.46 Å", "Se3": "3 Cu (1 at 2.43 and 2 at 2.49 Å), 1 Te at 2.69 Å and 2 Rb at 3.39 Å"}, "shortest_distances_of_other_pairs_Å": {"Rb–Cu": 3.7}, "lowest_mixture_of_other_formulas": [{"formula": "Rb2TeSe4", "space_group": "C2/m", "share_of_atoms": 0.438, "formation_energy_eV_per_atom": -0.749, "structure_is_from": "the Materials Project"}, {"formula": "CuSe2", "space_group": "Pnnm", "share_of_atoms": 0.25, "formation_energy_eV_per_atom": -0.147, "structure_is_from": "the Materials Project"}, {"formula": "RbCu2Se2", "space_group": "I4/mmm", "share_of_atoms": 0.208, "formation_energy_eV_per_atom": -0.65, "structure_is_by_analogy": true}, {"formula": "Te", "share_of_atoms": 0.104}], "energy_above_that_mixture_meV_per_atom": 46}, "structure": {"cell": {"a": 9.311, "b": 4.056, "c": 9.432, "beta": 109.45}, "sites": [["Rb", "2e", 0.2033, 0.25, 0.2488], ["Cu", "2e", 0.0682, 0.25, 0.5758], ["Te", "2e", 0.6726, 0.25, 0.159], ["Se", "2e", 0.1228, 0.25, 0.8564], ["Se", "2e", 0.529, 0.25, 0.8244], ["Se", "2e", 0.7927, 0.25, 0.4612]], "relaxed_in": "r²SCAN+rVV10", "before_relaxation": {"source": "a calculated one from the Alexandria database", "space_group": "P2_1/m", "cell": {"a": 9.522, "b": 4.142, "c": 9.657, "beta": 110.33}, "sites": [["Rb", "2e", 0.2046, 0.25, 0.249], ["Cu", "2e", 0.0711, 0.25, 0.5736], ["Te", "2e", 0.6721, 0.25, 0.1547], ["Se", "2e", 0.1291, 0.25, 0.855], ["Se", "2e", 0.5295, 0.25, 0.8336], ["Se", "2e", 0.7956, 0.25, 0.4606]]}}, "notes_on_the_results": {"notes": ["The states at the Fermi level are averaged over about 0.1 eV. Its bands overlap so little that this average may be what gives it most of them, so they and the Sommerfeld coefficient are only rough.", "Through its 4 Se, Cu shares edges with 2 Cu and 2 Te, and corners with 2 Cu (Cu–Se–Cu 109°) and 1 Te. Through its 6 Se, Te shares edges with 2 Cu and 4 Te, and a corner with 1 Cu. That count leaves out Rb.", "No lower state came from starting with parallel spins.", "It has no gap, as the valence and conduction bands overlap, by at least 0.07 eV.", "With spin–orbit coupling it has no gap, as the valence and conduction bands overlap by at least 0.04 eV. Without it there is none, as they overlap by at least 0.07 eV. The two overlaps come from different k-points, so a change in them needn't all be the coupling's."], "on_the_method": {"known_error": "On compounds with a large volume per atom in our tests, it missed measured formation enthalpies by 0.06 eV per atom and volumes by 1.7% on average. Its competing phases and elements may have used any of our builds. Put on one zero, their energies agreed within 0.13 meV per atom in nine of ten, but about one magnetic run in fifty ended in another state."}}, "run_times": {"relaxation_and_ground_state": ["The learned potential PET-MAD, first guess at the structure, which DFT may not use (12 atoms): 10 s on 4 vCPUs (Intel Xeon).", "r²SCAN+rVV10 single point (12 atoms, 32 k-points, spin-polarised): 29 s on 4 vCPUs (Intel Xeon).", "r²SCAN+rVV10 single point, 4 runs (12 atoms): from 9 s (100 k-points, light settings) to 23 s (100 k-points, spin-polarised, light settings) on 16 vCPUs (Intel Xeon), summing to 65 s.", "r²SCAN+rVV10 relaxation (12 atoms, 120 k-points, 8 steps): 28 s on 16 vCPUs (Intel Xeon).", "r²SCAN+rVV10 single point with band energies, 3 runs (12 atoms, 144 k-points): from 16 s (bands at 10 k-points) to 66 s (bands at 172 k-points) on 16 vCPUs (Intel Xeon), summing to 98 s.", "r²SCAN+rVV10 single point with density of states (12 atoms, 70 k-points, 560-point k-mesh for the density of states): 17 s on 16 vCPUs (Intel Xeon).", "r²SCAN+rVV10+SOC single point with density of states (12 atoms, 70 k-points, 560-point k-mesh for the density of states): 59 s on 16 vCPUs (AMD EPYC).", "r²SCAN+rVV10+SOC single point with band energies (12 atoms, 70 k-points, bands at 13 k-points): 30 s on 16 vCPUs (Intel Xeon).", "Together these used 82 vCPU-minutes."]}}